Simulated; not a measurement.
{"formula": "MnCuAl2", "space_group": "P4/mmm", "property": "electric field gradients and quadrupole couplings", "method": {"name": "r²SCAN", "program": "dft", "known_error": "In our tests on 74 crystals, none a known magnet or with a U, 83 quadrupole couplings lay typically 10% from the measured ones, but small ones can be far off, and in four salts with nearly degenerate d orbitals Fe's Mössbauer splittings were mostly 1.6 to 3 times too large."}, "notes": ["The gradients are for atoms at rest. Vzz is the tensor's principal value of largest size. A coupling is the size of eQVzz/h, for the isotope's tabulated quadrupole moment Q (Stone, IAEA, INDC(NDS)-0833, 2021).", "The gradients are those of the magnetic state, whose order, uneven filling of the orbitals or slight distortion can give a site a gradient or an asymmetry that the structure's symmetry forbids. Where it makes a site's atoms differ, the largest is given. An NQR line leaves out the hyperfine field of that order, which would split it.", "The remaining notes are on the crystal's structure and ground state.", "r²SCAN can give a metal moments that are too large, or that the real one lacks, and can choose the wrong order."], "caution": "Some of these results are doubtful; see the notes after them.", "values": {"sites": {"Mn": {"Vzz_1e21_V_per_m2": -0.35, "asymmetry": 0.0, "isotope": "55Mn", "quadrupole_coupling_size_MHz": 2.77, "highest_NQR_line_MHz": 0.83}, "Cu": {"Vzz_1e21_V_per_m2": 3.16, "asymmetry": 0.0, "Vzz_axis": "along c", "isotope": "63Cu", "quadrupole_coupling_size_MHz": 16.8, "highest_NQR_line_MHz": 8.4}, "Al": {"Vzz_1e21_V_per_m2": 1.3, "asymmetry": 0.42, "isotope": "27Al", "quadrupole_coupling_size_MHz": 4.61, "highest_NQR_line_MHz": 1.34}}}, "structure": {"cell": {"a": 3.915, "c": 3.468}, "sites": [["Mn", "1a", 0, 0, 0], ["Cu", "1c", 0.5, 0.5, 0], ["Al", "2e", 0, 0.5, 0.5]], "relaxed_in": "r²SCAN", "starting_structure": "a calculated one from the Alexandria database"}, "ground_state": {"method": "r²SCAN", "program": "dft", "energy_above_hull_meV_per_atom": 0, "magnetic_order": "ferromagnetic"}, "notes_on_the_results": {"notes": ["By Löwdin's projections, Cu's d orbitals hold 9.70 electrons, and dxy + dx²−y² − (dxz + dyz)/2 − dz² is −0.01, with z along the axis of Vzz. These counts move charge from anions to cations, so they compare only between sites with like neighbours, and to about 0.03 electron. A positive imbalance makes Vzz more positive, but uneven p orbitals, which aren't counted, often outweigh it.", "At Mn and Al, a coarser mesh of k-points may change the gradient by up to a quarter, or by 0.04 × 10²¹ V/m² where it is small."]}, "run_times": {"this_property": ["r²SCAN single point with electric field gradients, 2 runs (4 atoms, spin-polarised): 28 s (7,200 k-points) and 47 s (18,400 k-points) on 16 vCPUs (AMD EPYC).", "r²SCAN single point (4 atoms, 3,744 k-points, spin-polarised): 56 s on 4 vCPUs (AMD EPYC).", "Together these used 24 vCPU-minutes."]}}